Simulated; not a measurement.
{"formula": "LaTiVO6", "space_group": "P3", "property": "electric field gradients and quadrupole couplings", "method": {"name": "r²SCAN", "program": "dft", "known_error": "In our tests on 74 crystals, 83 quadrupole couplings of various elements lay typically 10% from the measured ones, and within 25% four times in five, though small ones can be far off."}, "notes": ["The gradients are for atoms at rest. Vzz is the tensor's principal value of largest size. A coupling is the size of eQVzz/h, for the isotope's tabulated quadrupole moment Q (Stone, IAEA, INDC(NDS)-0833, 2021). A site's number counts its element's sites in the structure's order.", "The remaining notes are on the crystal's structure and ground state.", "In our tests on thirteen oxides of pentavalent V, the gap in r²SCAN was from 13% narrower than the measured one to 30% wider, and more often wider."], "structure": {"cell": {"a": 5.074, "c": 5.185}, "sites": [["La", "1a", 0, 0, 0], ["Ti", "1b", "1/3", "2/3", 0.4402], ["V", "1c", "2/3", "1/3", 0.5307], ["O", "3d", 0.3833, 0.0112, 0.6907], ["O", "3d", 0.3832, 0.3724, 0.2756]], "relaxed_in": "r²SCAN", "starting_structure": "a calculated one from the Alexandria database"}, "values": {"sites": {"La": {"Vzz_1e21_V_per_m2": -7.5, "asymmetry": 0.0, "isotope": "139La", "quadrupole_coupling_size_MHz": 37.3, "highest_NQR_line_MHz": 8.0}, "Ti": {"Vzz_1e21_V_per_m2": 2.44, "asymmetry": 0.0, "isotope": "49Ti", "quadrupole_coupling_size_MHz": 14.6, "highest_NQR_line_MHz": 3.12}, "V": {"Vzz_1e21_V_per_m2": 1.76, "asymmetry": 0.0, "Vzz_axis": "along c", "isotope": "51V", "quadrupole_coupling_size_MHz": 2.21, "highest_NQR_line_MHz": 0.474}, "O1": {"Vzz_1e21_V_per_m2": 1.41, "asymmetry": 0.48, "isotope": "17O", "quadrupole_coupling_size_MHz": 0.87, "highest_NQR_line_MHz": 0.251}, "O2": {"Vzz_1e21_V_per_m2": 2.38, "asymmetry": 0.22, "isotope": "17O", "quadrupole_coupling_size_MHz": 1.47, "highest_NQR_line_MHz": 0.438}}}, "ground_state": {"method": "r²SCAN", "program": "dft", "energy_above_hull_meV_per_atom": 94, "magnetic_order": "none"}, "notes_on_the_results": {"notes": ["By Löwdin's projections, V's d orbitals hold 3.16 electrons, and dxy + dx²−y² − (dxz + dyz)/2 − dz² is +0.05, with z along the axis of Vzz. These counts move charge from anions to cations, so they compare only between sites with like neighbours, and to about 0.03 electron. A positive imbalance makes Vzz more positive, but uneven p orbitals, which aren't counted, often outweigh it."]}, "run_times": {"this_property": ["r²SCAN single point with electric field gradients (9 atoms, 375 k-points): 18 s on 4 vCPUs (AMD EPYC).", "r²SCAN single point (9 atoms, 375 k-points): 20 s on 4 vCPUs (AMD EPYC).", "Together these used 2.5 vCPU-minutes."]}}